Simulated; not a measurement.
{"formula": "GaAl3N4", "space_group": "P-43m", "property": "vacancy", "of": {"defect": "N vacancy", "charge": 0}, "method": {"name": "r²SCAN supercell, relaxed in a fixed cell", "program": "dft", "known_error": "In 25 pure metals the vacancy's energy was 0.3 eV from the measured one on average and up to 1.1 eV off, and five vacancies other than O's in compounds with a gap were 0.2 to 1.1 eV too low; no alloy or metallic compound was checked, and of magnetic compounds only two oxides, whose O vacancies were 0.3 and 0.9 eV too high."}, "notes": ["It is in a supercell of 96 atoms that repeats every 10.8 Å.", "In the compound the chemical potential of N is at most its element's, and wherever it is lower, the vacancy costs less by as much.", "Only the neutral defect was calculated, though in a crystal with a gap a charged one may cost less.", "The remaining notes are on the crystal's structure and ground state.", "The gap in r²SCAN is typically 20 to 30% too narrow, by our tests."], "caution": "The crystal's structure or ground state is in some doubt; see the notes after the results.", "values": {"formation_energy_with_its_atom_put_in_its_element_eV": 5.69, "the_same_with_no_atom_moved_eV": 5.89, "element_as": "N₂ molecules", "change_of_net_moment_muB": 1.0}, "structure": {"cell": {"a": 4.401}, "sites": [["Ga", "1a", 0, 0, 0], ["Al", "3c", 0, 0.5, 0.5], ["N", "4e", 0.2555, 0.2555, 0.2555]], "relaxed_in": "r²SCAN", "starting_structure": "a calculated one from the Open Quantum Materials Database"}, "ground_state": {"method": "r²SCAN", "program": "dft", "energy_above_hull_meV_per_atom": 20, "magnetic_order": "none"}, "notes_on_the_results": {"notes": ["Relaxing moves the nearest atoms: 3 Al by 0.01 Å outwards; 1 Ga by 0.11 Å inwards.", "The crystal's gap in r²SCAN is 4.00 eV, and the vacancy leaves 1.0 electrons in it, about 0.4 eV above the valence band, and 1.0 electrons in it, about 3.0 eV above the valence band. Further filled levels lie up to about 0.2 eV above the valence band.", "A learned potential (PET-OMat) gave DFT its first guess, and found no other low minimum by pushing the atoms around this vacancy.", "The remaining notes are on the crystal's structure and ground state.", "Another structure of this formula, one from Alexandria in space group Pmn2_1, lies 18 meV per atom below the crystal."]}, "run_times": {"this_property": ["The learned potential PET-OMat, relaxations of a supercell with a vacancy (95 atoms, 1 defect position): 51 s on 16 vCPUs (AMD EPYC).", "r²SCAN relaxation in a fixed cell, 3 runs (6 k-points): from 19 s (96 atoms, 4 steps) to 39 s (95 atoms, spin-polarised, 6 steps) on 16 vCPUs (AMD EPYC), summing to 95 s.", "r²SCAN single point, 4 runs (95 atoms, spin-polarised): from 25 s (6 k-points) to 78 s (3×3×3 k-mesh) on 16 vCPUs (AMD EPYC), summing to 2.6 min.", "r²SCAN single point, 2 runs (8 atoms): 6 s (72 k-points) and 12 s (324 k-points) on 4 vCPUs (AMD EPYC).", "Together these used 82 vCPU-minutes.", "Its runs, timed or not, include those on the perfect crystal, but not any shared ones behind its element's energy."]}}